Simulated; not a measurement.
{"formula": "ZnAl2GeN4", "space_group": "I-42m", "property": "point defect", "of": {"defect": "N vacancy"}, "method": {"name": "HSE06 supercell at one k-point, with the atoms held where r²SCAN left them after a search in PBEsol, and corrected for its size", "program": "VASP 6.6.1, with our DFT code for the band gap and the permittivities, and pydefect 0.10.1 for the correction", "known_error": "Seven anion vacancies' levels were 0.5 eV from measured ones on average."}, "notes": ["Charges from +3 to −3 were calculated, in a supercell of 80 atoms whose images lie 9.8 Å apart. There, at one mean-value k-point, away from Γ, VASP relaxed 18 defect structures with PBEsol, and then, with r²SCAN, the best at each charge that the defect held. A relaxation stops, often at its first step in the second functional, once it is predicted to gain under 4 meV more in the first or 8 meV in the second, and that gain is counted. One that runs out of steps may have up to 50 meV left. The size correction (after Kumagai and Oba) uses a static permittivity of 8.8 to 9.0 by axis.", "The remaining notes are on the crystal's structure and ground state.", "The gap in r²SCAN is typically 20 to 30% too narrow, by our tests."], "caution": "Some of these results are doubtful; see the notes after them.", "structure": {"cell": {"a": 4.462, "c": 8.725}, "sites": [["Zn", "2a", 0, 0, 0], ["Al", "4d", 0, 0.5, 0.25], ["Ge", "2b", 0, 0, 0.5], ["N", "8i", 0.2334, 0.2334, 0.3693]], "relaxed_in": "r²SCAN", "starting_structure": "a calculated one from the Alexandria database"}, "values": {"host_band_gap_eV": 4.23, "stable_charges": [3, 2, 1, 0, -1], "transition_levels": [{"charges": "+3/+2", "above_valence_band_eV": 0.35, "below_conduction_band_eV": 3.88}, {"charges": "+2/+1", "above_valence_band_eV": 0.44, "below_conduction_band_eV": 3.79}, {"charges": "+1/0", "above_valence_band_eV": 3.47, "below_conduction_band_eV": 0.76}, {"charges": "0/-1", "above_valence_band_eV": 3.89, "below_conduction_band_eV": 0.33}]}, "ground_state": {"method": "r²SCAN", "program": "our DFT code", "energy_above_hull_meV_per_atom": 9, "magnetic_order": "none"}, "notes_on_the_results": {"notes": ["VASP then ran HSE06 on five of the defect's structures and on the perfect cell, with the atoms held. Those are the states that were stable in r²SCAN or might become so, and the hybrid hasn't tested any other charge. The valence-band top is the perfect cell's highest level, moved by r²SCAN's step from its k-point to the true top, and the gap of 4.2 eV is HSE06's by our DFT code.", "As the Fermi level rises through the gap, the defect's charge goes from +3 to +2, then +1, then 0, then −1. (+3/+2) lies 0.35 eV above the valence-band top and 3.88 eV below the conduction-band bottom. (+2/+1) lies 0.44 eV above the valence-band top and 3.79 eV below the conduction-band bottom. (+1/0) lies 3.47 eV above the valence-band top and 0.76 eV below the conduction-band bottom. (0/−1) lies 3.89 eV above the valence-band top and 0.33 eV below the conduction-band bottom.", "Counting from the valence-band top, the study from r²SCAN's energies, in the same gap, has (+3/+2) at 0.37 eV; (+2/+1) at 0.55 eV; (+1/0) at 3.42 eV; (0/−1) at 3.95 eV.", "At a charge of +3, its nearest Ge (at first 1.86 Å away) moves about 0.35 Å outwards, its 2 nearest Al (at first 1.89 Å away) move about 0.4 Å outwards, and its nearest Zn (at first 2.03 Å away) moves about 0.3 Å outwards. At a charge of +2, with one unpaired electron and 52% of the atoms' spin on one Ge and two N, its nearest Ge (at first 1.86 Å away) moves about 0.1 Å outwards, its 2 nearest Al (at first 1.89 Å away) move about 0.3 Å outwards, and its nearest Zn (at first 2.03 Å away) moves about 0.2 Å outwards. At a charge of +1, its nearest Ge (at first 1.86 Å away) moves about 0.1 Å inwards, its 2 nearest Al (at first 1.89 Å away) move about 0.15 Å outwards, and its nearest Zn (at first 2.03 Å away) moves about 0.05 Å outwards. At a charge of 0, with one unpaired electron and 31% of the atoms' spin on one Ge, its nearest Ge (at first 1.86 Å away) moves about 0.1 Å inwards, its 2 nearest Al (at first 1.89 Å away) move by under 0.05 Å on average, and its nearest Zn (at first 2.03 Å away) moves about 0.1 Å inwards. At a charge of −1, its nearest Ge (at first 1.86 Å away) moves about 0.05 Å inwards, its 2 nearest Al (at first 1.89 Å away) move about 0.1 Å inwards, and its nearest Zn (at first 2.03 Å away) moves about 0.25 Å inwards.", "The charge +2 is stable by only 0.05 eV, which is within this method's error, so it may not be stable at all. HSE06 often makes so wide a gap too narrow, by a few tenths of an eV or, in the widest, by over 2 eV, so levels may lie further from one edge or both than is given, and one just inside the true gap may be missed."]}, "run_times": {"this_property": ["Our DFT code, r²SCAN single point (8 atoms, 5×5×5 k-mesh): 6 s on 4 vCPUs (Intel Xeon Platinum 8259CL).", "Our DFT code, HSE06 single point (8 atoms, 75 k-points): 10 s on 16 vCPUs (AMD EPYC).", "Our DFT code, r²SCAN single point with band energies (8 atoms, 245 k-points, bands at 4 k-points): 5 s on 4 vCPUs (Intel Xeon 6975P-C).", "Our DFT code, r²SCAN DFPT Γ-point phonons, permittivity and Born charges with their ground state (8 atoms, 5×5×5 k-mesh, further k-points of its own for the field's response): 36 s on 4 vCPUs (Intel Xeon Platinum 8375C).", "pydefect, finite-size charge corrections, 25 runs: 2 to 3 s each on 4 vCPUs, summing to 53 s.", "Its runs, timed or not, include those on the perfect crystal, and the semilocal search for the defect's structures."]}}